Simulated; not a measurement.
{"formula": "Ba2Zr6BCl17", "space_group": "I4/m", "property": "phonon spectrum", "method": {"name": "harmonic phonons by finite displacements in r²SCAN+rVV10", "program": "The DFT code for the forces and phonopy 4.13 for the interpolation, with our own scripts for the force constants and sums", "known_error": "In our tests of r²SCAN on insulators without moments, the highest optical frequency at Γ, without any longitudinal shift, was typically 1.3% from the measured one (91 crystals) and the entropy at 298 K 1.2% (62), with nine in ten within about 6 and 4%, but one soft polar mode was 30% too low."}, "notes": ["The force constants are from frozen waves at 4 distinct wavevectors, on a superlattice that is at least 18 Å across.", "The LO–TO splitting is from Born charges and ε∞ found by perturbation theory with r²SCAN.", "The sums over the modes are given whether or not the crystal survives to each temperature, and leave out anharmonicity and thermal expansion.", "An instability between the calculated wavevectors could be missed, as could a weak one to a uniform strain.", "The Debye temperature is that of a Debye spectrum with the same mean frequency, and can lie far from the usual one, which rests on the sound waves.", "The dispersion's lines are in the reciprocal axes of the conventional cell, and run from Γ up to the wave that doubles the primitive cell. A point with * is interpolated, which is least sure for the lowest branches, and can make a real mode imaginary. At ζ = 0 the longitudinal modes have their shift for that direction.", "Wavevectors q are in the reciprocal axes of the conventional cell.", "The remaining notes are on the crystal's structure and ground state.", "The gap of a halide in r²SCAN+rVV10 is typically 25 to 35% too narrow, by our tests."], "values": {"has_imaginary_modes": false, "highest_frequency_cm-1": 663, "optical_frequencies_at_gamma_cm-1": [41, 41, 53, 53, 53, 56, 56, 56, 77, 86, 86, 99, 103, 117, 117, 117, 119, 119, 120, 128, 128, 130, 133, 138, 138, 149, 149, 150, 150, 151, 151, 151, 156, 158, 161, 161, 165, 168, 173, 173, 182, 195, 211, 220, 220, 226, 226, 230, 232, 232, 235, 238, 246, 246, 249, 251, 254, 254, 257, 272, 284, 286, 286, 292, 298, 300, 300, 303, 317, 317, 319, 340, 634, 663, 663], "frequencies_at_zone_boundary_cm-1": {"q = (1/2, 0, 1/2)": [26, 31, 37, 38, 43, 49, 54, 55, 60, 65, 76, 78, 91, 92, 99, 103, 110, 115, 117, 120, 121, 124, 126, 126, 128, 133, 133, 136, 141, 147, 152, 152, 154, 155, 156, 156, 158, 163, 163, 166, 172, 174, 181, 188, 196, 205, 211, 221, 223, 227, 229, 229, 235, 238, 239, 246, 246, 248, 248, 251, 254, 258, 277, 285, 286, 289, 293, 295, 296, 306, 307, 318, 321, 329, 341, 634, 663, 663], "q = (1/2, 1/2, 0)": [32, 33, 35, 37, 46, 54, 55, 56, 60, 70, 74, 75, 86, 89, 98, 101, 110, 113, 119, 119, 120, 124, 126, 127, 127, 128, 132, 138, 140, 145, 152, 152, 153, 156, 157, 157, 160, 160, 164, 166, 169, 171, 172, 179, 192, 209, 223, 227, 227, 230, 231, 232, 234, 234, 238, 246, 248, 248, 249, 250, 253, 261, 272, 279, 287, 287, 298, 299, 300, 304, 313, 319, 319, 320, 335, 634, 663, 663], "q = (0, 0, 1)": [37, 37, 42, 42, 43, 51, 56, 56, 60, 69, 69, 87, 87, 88, 96, 102, 109, 109, 117, 117, 117, 118, 123, 126, 126, 126, 130, 130, 146, 147, 147, 154, 157, 157, 158, 159, 160, 163, 163, 164, 167, 173, 173, 184, 196, 211, 223, 224, 224, 229, 230, 230, 230, 235, 238, 245, 245, 246, 248, 253, 253, 256, 273, 280, 280, 295, 299, 300, 307, 308, 308, 313, 313, 325, 333, 634, 663, 663]}, "dispersion_cm-1": {"(ζ, 0, 0)": {"ζ = 0": [0, 0, 0, 41, 41, 53, 53, 56, 56, 56, 66, 77, 86, 87, 99, 103, 117, 117, 117, 119, 119, 120, 128, 130, 132, 133, 138, 138, 149, 150, 150, 151, 151, 151, 152, 156, 158, 161, 161, 165, 168, 173, 173, 182, 195, 211, 220, 226, 226, 226, 230, 232, 235, 237, 238, 246, 246, 249, 251, 254, 255, 257, 272, 284, 286, 292, 294, 298, 300, 303, 311, 317, 317, 319, 340, 634, 663, 663], "ζ = 1/2*": [29, 29, 38, 41, 44, 46, 54, 58, 62, 65, 66, 80, 87, 87, 98, 100, 113, 114, 116, 118, 118, 120, 125, 127, 130, 132, 135, 136, 142, 146, 149, 152, 155, 155, 156, 159, 160, 161, 164, 166, 168, 171, 173, 181, 194, 210, 222, 224, 227, 229, 230, 231, 234, 236, 240, 244, 246, 247, 249, 252, 254, 258, 272, 281, 285, 290, 296, 298, 304, 304, 313, 315, 317, 322, 337, 634, 663, 663], "ζ = 1": [37, 37, 42, 42, 43, 51, 56, 56, 60, 69, 69, 87, 87, 88, 96, 102, 109, 109, 117, 117, 117, 118, 123, 126, 126, 126, 130, 130, 146, 147, 147, 154, 157, 157, 158, 159, 160, 163, 163, 164, 167, 173, 173, 184, 196, 211, 223, 224, 224, 229, 230, 230, 230, 235, 238, 245, 245, 246, 248, 253, 253, 256, 273, 280, 280, 295, 299, 300, 307, 308, 308, 313, 313, 325, 333, 634, 663, 663]}, "(ζ, ζ, 0)": {"ζ = 0": [0, 0, 0, 41, 41, 53, 53, 56, 56, 56, 66, 77, 86, 87, 99, 103, 117, 117, 117, 119, 119, 120, 128, 130, 132, 133, 138, 138, 149, 150, 150, 151, 151, 151, 152, 156, 158, 161, 161, 165, 168, 173, 173, 182, 195, 211, 220, 226, 226, 226, 230, 232, 235, 237, 238, 246, 246, 249, 251, 254, 255, 257, 272, 284, 286, 292, 294, 298, 300, 303, 311, 317, 317, 319, 340, 634, 663, 663], "ζ = 1/4*": [21, 21, 32, 39, 44, 47, 54, 58, 58, 64, 70, 76, 86, 88, 99, 100, 114, 115, 118, 119, 119, 122, 127, 128, 130, 131, 135, 139, 143, 145, 150, 151, 153, 154, 156, 157, 159, 160, 163, 167, 168, 171, 173, 180, 194, 210, 224, 224, 227, 228, 231, 231, 233, 235, 239, 246, 247, 247, 250, 252, 255, 259, 272, 282, 287, 288, 297, 298, 299, 303, 314, 315, 318, 320, 338, 634, 663, 663], "ζ = 1/2": [32, 33, 35, 37, 46, 54, 55, 56, 60, 70, 74, 75, 86, 89, 98, 101, 110, 113, 119, 119, 120, 124, 126, 127, 127, 128, 132, 138, 140, 145, 152, 152, 153, 156, 157, 157, 160, 160, 164, 166, 169, 171, 172, 179, 192, 209, 223, 227, 227, 230, 231, 232, 234, 234, 238, 246, 248, 248, 249, 250, 253, 261, 272, 279, 287, 287, 298, 299, 300, 304, 313, 319, 319, 320, 335, 634, 663, 663]}, "(0, 0, ζ)": {"ζ = 0": [0, 0, 0, 41, 41, 53, 53, 53, 56, 56, 60, 77, 86, 86, 100, 103, 117, 117, 117, 119, 119, 120, 128, 128, 130, 133, 138, 138, 149, 149, 150, 151, 151, 151, 156, 158, 161, 161, 164, 165, 168, 173, 173, 182, 195, 211, 220, 220, 226, 229, 230, 232, 232, 235, 238, 246, 246, 249, 251, 254, 254, 257, 284, 286, 286, 286, 292, 298, 300, 300, 317, 317, 319, 324, 340, 634, 663, 663], "ζ = 1/2*": [22, 22, 38, 38, 39, 51, 51, 58, 58, 63, 69, 82, 91, 91, 100, 102, 113, 115, 115, 117, 121, 121, 127, 127, 130, 131, 135, 135, 147, 147, 147, 154, 154, 154, 156, 157, 159, 159, 163, 168, 173, 173, 183, 188, 197, 207, 212, 222, 222, 224, 229, 230, 230, 238, 239, 246, 246, 247, 248, 254, 254, 256, 277, 286, 286, 290, 295, 296, 297, 297, 317, 320, 320, 323, 341, 635, 663, 663], "ζ = 1": [37, 37, 42, 42, 43, 51, 56, 56, 60, 69, 69, 87, 87, 88, 96, 102, 109, 109, 117, 117, 117, 118, 123, 126, 126, 126, 130, 130, 146, 147, 147, 154, 157, 157, 158, 159, 160, 163, 163, 164, 167, 173, 173, 184, 196, 211, 223, 224, 224, 229, 230, 230, 230, 235, 238, 245, 245, 246, 248, 253, 253, 256, 273, 280, 280, 295, 299, 300, 307, 308, 308, 313, 313, 325, 333, 634, 663, 663]}}, "density_of_states": {"bin_width_cm-1": 40, "percent_of_modes": [4, 11, 11, 21, 10, 13, 11, 12, 3, 0, 0, 0, 0, 0, 0, 1, 3]}, "mean_frequency_cm-1": 194, "mean_frequency_by_element_cm-1": {"Ba": 65, "Zr": 196, "B": 622, "Cl": 184}, "debye_temperature_of_the_mean_frequency_K": 373, "widest_gap_cm-1": 292, "branch_groups": [{"branches": 45, "range_cm-1": [0, 197], "kinetic_energy_percent": {"Cl": 64, "Zr": 22, "Ba": 13}}, {"branches": 17, "range_cm-1": [205, 261], "kinetic_energy_percent": {"Cl": 76, "Zr": 24}}, {"branches": 13, "range_cm-1": [272, 342], "kinetic_energy_percent": {"Cl": 71, "Zr": 29}}, {"branches": 1, "range_cm-1": [634, 635], "kinetic_energy_percent": {"B": 93}}, {"branches": 2, "range_cm-1": [663, 663], "kinetic_energy_percent": {"B": 94}}], "zero_point_energy_meV_per_atom": 36.1, "vibrational_free_energy_meV_per_atom": {"50 K": 35, "100 K": 31, "200 K": 13, "298 K": -16, "600 K": -147, "1000 K": -379}, "vibrational_entropy_J_per_K_mol_atoms": {"50 K": 4.1, "100 K": 11.5, "200 K": 23.9, "298 K": 32.7, "600 K": 49.2, "1000 K": 61.8}, "isochoric_heat_capacity_J_per_K_mol_atoms": {"50 K": 6.9, "100 K": 14.5, "200 K": 20.8, "298 K": 22.8, "600 K": 24.3, "1000 K": 24.7}, "isochoric_specific_heat_at_298_K_J_per_g_K": 0.413, "mean_on_site_force_constant_N_per_m": {"Ba": 44, "Zr": 258, "B": 256, "Cl": 83}, "rms_displacement_along_one_axis_at_298_K_Å": {"Ba": 0.152, "Zr": 0.095, "B": 0.092, "Cl": 0.134}, "rms_displacement_along_one_axis_at_0_K_Å": {"Ba": 0.049, "Zr": 0.037, "B": 0.055, "Cl": 0.059}, "rms_displacement_by_axis_at_298_K_Å": {"Ba": {"c": 0.127, "perpendicular to c": 0.163}, "Zr": {"c": 0.09, "perpendicular to c": 0.098}, "B": {"c": 0.085, "perpendicular to c": 0.096}, "Cl": {"c": 0.127, "perpendicular to c": 0.137}}}, "structure": {"cell": {"a": 11.404, "c": 9.893}, "sites": [["Ba", "4d", 0, 0.5, 0.25], ["Zr", "4e", 0, 0, 0.2342], ["Zr", "8h", 0.0741, 0.187, 0], ["B", "2a", 0, 0, 0], ["Cl", "2b", 0, 0, 0.5], ["Cl", "8h", 0.1249, 0.7106, 0], ["Cl", "8h", 0.1444, 0.4093, 0], ["Cl", "16i", 0.0827, 0.2088, 0.2557]], "relaxed_in": "r²SCAN+rVV10", "starting_structure": "a measured one from the Crystallography Open Database"}, "ground_state": {"method": "r²SCAN+rVV10", "program": "dft", "energy_above_hull_meV_per_atom": 0, "magnetic_order": "none"}, "notes_on_the_results": {"notes": ["The optical frequencies at Γ are without the shift of the longitudinal modes, which takes none above the highest.", "The zone's boundary is listed only where a wave doubles the cell. The softest mode there has 52% of its kinetic energy on Cl, 31% on Ba and 17% on Zr. Cl moves furthest."]}, "run_times": {"this_property": ["r²SCAN+rVV10 single point (26 atoms, 32 k-points): 30 s on 4 vCPUs (AMD EPYC).", "r²SCAN+rVV10 single point, 103 runs: from 14 s (26 atoms, 32 k-points) to 66 s (52 atoms, 16 k-points) on 16 vCPUs, summing to 52 min.", "r²SCAN DFPT permittivity and Born charges with their ground state (26 atoms, 32 k-points, further k-points of its own for the field's response): 51 s on 16 vCPUs (AMD EPYC).", "phonopy, phonon spectrum and thermal properties from given force constants (26 atoms): 10 s on 4 vCPUs (AMD EPYC).", "phonopy, phonon density of states from given force constants (26 atoms): 6 s on 4 vCPUs (AMD EPYC).", "phonopy, phonon dispersion from given force constants (26 atoms): 2 s on 4 vCPUs (AMD EPYC).", "Together these used 14 vCPU-hours."]}}